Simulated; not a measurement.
{"material": "amorphous SiO₂/largely crystalline HfO₂ with an oxide layer of 75% Pa and 25% Ga", "family": "dipole layers between amorphous silica and largely crystalline hafnia", "design": {"dopant": "Pa", "codopant": "Ga", "share": 25}, "added_cations_1e14_per_cm2": {"Ga": 1.81, "Pa": 5.44}, "method": "Learned potentials made this structure. NEP89 quenched the two films, and PET-MAD relaxed them, and then, with every mass set to 25 u, melted the middle of the stack at 5000 K, held it at 3200 K for 4.5 ps, cooled it to 1400 K in 9 ps and then to 100 K, and relaxed it. r²SCAN at 500 eV (PAW, Γ point, dipole correction) then relaxed it for up to 12 steps, towards 0.12 eV/Å. Atoms tagged 0 stayed where the potentials put them, and those tagged 2 moved as one body. The undoped stacks' and crystalline oxides' values were calculated beforehand in the DFT code, with the same PAW files. A threshold shift is the vacuum step of a blank, which is the same stack with a layer of HfO₂, less this stack's.", "check_against_measurements": "This method missed its check: for six elements, differences between mean shifts were 0.32 V off, where 0.25 was allowed and predicting no change gives 0.44. That supports a large change's direction, and not its size. The other quantities are unchecked. No measured shift was compared for Ga. No measured shift was compared for Pa.", "limits": "There is no silicon channel, gate metal or fixed charge, and the layer was put at the interface by hand. The potentials have no explicit long-range electrostatics. PET-MAD's energies favour large dipoles more than r²SCAN's do, so it probably exaggerates differences between layers. The slab's free faces can set its gap. The melt's height is fixed by an assumed volume for each oxide, which the added thickness mostly repeats.", "note": "This is one small glass. Its step scatters from glass to glass by 0.6 to 1.2 V, depending on the layer, so only the mean of many is a prediction. A state's shares are as the DFT code divides it among the atoms, and another division would give other shares.", "zero_of_the_shifts": "The blank only adds HfO₂ to HfO₂, which should shift nothing, yet its vacuum step lies 0.26 ± 0.05 V from that of the stack with no layer, for an unknown cause. So the zero of these shifts is unsure by about that much, and those from the blank were mostly more negative than the measured ones. This layer's mean shift is negative from the blank and positive from the stack with no layer, so the calculation doesn't show which way it moves a threshold.", "threshold_shift_of_all_cells_V": {"mean": -0.136, "standard_error": 0.065, "cells": 128, "mean_from_the_stack_with_no_layer": 0.129}, "r2SCAN": {"vacuum_step_hafnia_less_silica_eV": -2.542, "slab_gap_eV": 3.292, "highest_filled_state_shares": {"O": 0.94, "Si": 0.01, "Hf": 0.01, "Pa": 0.03, "Ga": 0.0}, "lowest_empty_state_shares": {"O": 0.14, "Si": 0.0, "Hf": 0.02, "Pa": 0.84, "Ga": 0.0}, "threshold_shift_V": 0.646, "largest_force_left_eV_per_angstrom": 0.085, "dopants": {"Ga": {"effective_coordination_number": 4.87, "oxygen_bond_angstrom": 1.905, "share_of_its_oxygens_on_Si": 0.3, "share_of_its_oxygens_on_Hf": 0.6}, "Pa": {"effective_coordination_number": 5.58, "oxygen_bond_angstrom": 2.183, "share_of_its_oxygens_on_Si": 0.25, "share_of_its_oxygens_on_Hf": 0.68}}, "Si_O_Si_bridges": 41, "oxygens_on_one_Si": 14, "O_O_bonds": 0}, "structure_from_the_learned_potentials": {"cell_angstrom": [10.5, 10.5, 30.0], "elements": "O O O O Si Si O Si Si Si Si O O Si O O O O Si O O O Si O O O Si Si O Si Si Si Si O O O O Si O O O Si O Si O O O O Si O O O O O O Si Si O Si O O O O O Si O O O O Si O O Hf O O O O O O O O O O O O O O Hf O Hf O Hf O O Hf O O O O O Hf Hf O Hf O O O O O Hf O Hf Hf Hf O Hf O Hf O Hf O O O O O O Hf Hf Hf O Hf O O O Hf Hf Hf O O O O Hf Hf O O O O O Pa Ga Pa O Ga O O O O O O O O Pa O Pa O O Pa O Pa O", "tags": "11100110101111110100100100100100010101110111101110000011010011101010010111211112112221122211221212112121222222211222121212121112221211212112111211111111111111111111111111", "positions_angstrom": [[0.625, 2.839, 13.497], [10.087, 8.525, 12.203], [2.053, 4.747, 14.391], [1.158, 9.436, 7.544], [10.282, 9.322, 8.351], [3.324, 7.283, 12.283], [1.94, 10.376, 13.297], [3.871, 9.848, 6.859], [1.809, 3.801, 13.065], [7.702, 5.45, 6.81], [4.117, 0.087, 9.713], [0.592, 6.61, 10.43], [1.74, 7.337, 12.66], [9.238, 6.374, 14.207], [3.87, 8.777, 12.612], [8.286, 2.744, 13.038], [6.388, 6.367, 6.611], [9.802, 0.635, 11.791], [8.786, 3.986, 9.203], [4.925, 8.612, 6.689], [10.3, 4.308, 9.611], [4.45, 1.598, 9.18], [5.206, 7.167, 7.372], [8.089, 9.356, 10.669], [5.641, 7.363, 8.937], [8.546, 9.056, 5.771], [3.267, 10.263, 12.416], [4.771, 2.083, 7.667], [7.656, 3.997, 6.076], [1.118, 5.08, 10.139], [1.164, 9.407, 5.933], [3.706, 4.853, 8.267], [9.131, 0.048, 6.174], [4.814, 4.962, 9.467], [3.899, 6.18, 7.331], [1.566, 4.556, 11.612], [9.299, 10.493, 7.803], [0.298, 7.075, 11.951], [6.59, 9.456, 12.785], [9.08, 4.947, 15.01], [9.624, 7.906, 7.89], [9.602, 9.703, 11.165], [10.309, 7.344, 14.931], [7.31, 2.635, 11.725], [5.452, 9.876, 10.321], [0.422, 7.996, 5.525], [2.979, 0.099, 10.857], [3.674, 6.977, 10.717], [5.134, 6.42, 10.167], [3.931, 3.467, 7.435], [6.352, 2.299, 7.535], [4.395, 0.877, 6.624], [0.125, 0.099, 5.467], [2.744, 9.601, 5.674], [5.812, 3.027, 12.303], [4.565, 2.349, 13.108], [9.46, 7.758, 6.255], [0.646, 7.565, 19.574], [7.792, 2.586, 6.881], [8.871, 6.288, 6.034], [8.606, 0.989, 18.737], [7.1, 1.135, 11.222], [5.507, 7.808, 14.895], [8.246, 1.367, 5.892], [6.756, 10.062, 11.282], [8.867, 2.793, 8.092], [3.183, 3.016, 12.704], [2.251, 5.004, 8.966], [7.91, 5.144, 8.416], [2.7, 4.804, 15.897], [3.472, 9.816, 8.447], [0.074, 9.481, 9.896], [4.21, 7.771, 16.471], [7.901, 7.992, 19.213], [1.52, 9.601, 24.53], [3.911, 5.838, 16.122], [0.657, 2.866, 17.5], [6.38, 4.827, 14.222], [5.489, 6.321, 20.248], [6.763, 6.103, 24.533], [3.165, 9.641, 20.884], [8.602, 4.08, 18.868], [1.835, 7.851, 22.713], [9.578, 9.606, 24.48], [9.574, 6.11, 24.488], [8.969, 6.325, 17.506], [0.496, 4.76, 19.369], [5.615, 0.853, 24.101], [4.365, 4.36, 22.52], [8.207, 6.107, 23.011], [5.415, 9.355, 19.694], [4.172, 7.913, 20.296], [4.365, 0.854, 22.515], [7.09, 4.355, 22.717], [6.075, 6.523, 13.351], [7.089, 0.855, 22.717], [10.429, 9.375, 16.844], [4.321, 6.113, 24.478], [5.98, 3.88, 19.512], [9.909, 0.423, 14.699], [5.619, 4.355, 24.105], [4.348, 0.721, 20.245], [7.089, 7.855, 22.719], [1.827, 2.727, 19.226], [1.838, 0.853, 22.713], [9.617, 0.855, 22.527], [9.577, 2.605, 24.482], [6.764, 9.605, 24.533], [1.835, 4.357, 22.707], [2.953, 9.603, 22.997], [4.322, 9.606, 24.47], [7.143, 2.608, 18.465], [9.756, 1.095, 20.455], [0.372, 0.853, 24.108], [9.616, 4.357, 22.528], [5.614, 7.854, 24.105], [3.041, 3.316, 16.42], [0.373, 4.354, 24.108], [0.751, 0.793, 19.094], [0.37, 7.852, 24.111], [7.178, 1.05, 14.68], [1.519, 6.1, 24.531], [8.716, 9.732, 20.793], [1.52, 2.607, 24.524], [5.87, 2.037, 17.037], [3.385, 2.58, 20.836], [3.868, 1.467, 16.476], [2.955, 6.105, 23.0], [8.205, 9.605, 23.009], [4.322, 2.606, 24.469], [4.397, 4.537, 20.424], [6.763, 2.604, 24.529], [2.973, 6.181, 20.826], [7.39, 9.786, 16.977], [8.207, 2.604, 23.007], [9.462, 7.775, 20.43], [2.954, 2.606, 22.995], [5.909, 7.312, 17.56], [8.448, 2.603, 20.917], [9.617, 7.852, 22.527], [0.518, 2.686, 20.744], [1.878, 6.157, 18.883], [7.236, 9.876, 18.921], [4.364, 7.853, 22.517], [2.481, 8.23, 15.571], [6.204, 6.408, 11.359], [8.648, 5.972, 20.837], [3.066, 4.398, 18.962], [6.64, 9.631, 14.973], [9.595, 4.194, 20.552], [7.049, 5.999, 18.558], [4.801, 2.425, 14.713], [9.823, 1.647, 13.274], [1.949, 0.66, 16.149], [4.481, 0.746, 12.867], [7.884, 7.22, 14.036], [6.218, 1.15, 19.65], [9.879, 6.006, 12.736], [6.888, 4.446, 17.039], [1.503, 5.506, 16.913], [4.1, 6.248, 13.19], [0.912, 9.175, 14.773], [8.659, 2.583, 16.589], [6.982, 3.154, 15.19], [7.902, 3.551, 10.515], [4.686, 10.027, 16.093], [9.861, 4.596, 17.027], [3.344, 7.588, 18.473], [10.425, 0.853, 16.978], [3.428, 1.362, 18.56]]}, "structure_after_r2SCAN": {"cell_angstrom": [10.5, 10.5, 30.0], "elements": "O O O O Si Si O Si Si Si Si O O Si O O O O Si O O O Si O O O Si Si O Si Si Si Si O O O O Si O O O Si O Si O O O O Si O O O O O O Si Si O Si O O O O O Si O O O O Si O O Hf O O O O O O O O O O O O O O Hf O Hf O Hf O O Hf O O O O O Hf Hf O Hf O O O O O Hf O Hf Hf Hf O Hf O Hf O Hf O O O O O O Hf Hf Hf O Hf O O O Hf Hf Hf O O O O Hf Hf O O O O O Pa Ga Pa O Ga O O O O O O O O Pa O Pa O O Pa O Pa O", "tags": "11100110101111110100100100100100010101110111101110000011010011101010010111211112112221122211221212112121222222211222121212121112221211212112111211111111111111111111111111", "positions_angstrom": [[0.729, 2.948, 13.494], [10.15, 8.637, 12.209], [2.13, 4.897, 14.364], [1.158, 9.436, 7.544], [10.282, 9.322, 8.351], [3.363, 7.373, 12.263], [1.975, 10.479, 13.278], [3.871, 9.848, 6.859], [1.891, 3.932, 13.045], [7.702, 5.45, 6.81], [4.128, 0.094, 9.694], [0.632, 6.69, 10.385], [1.776, 7.427, 12.64], [9.301, 6.491, 14.145], [3.9, 8.874, 12.56], [8.392, 2.84, 13.012], [6.388, 6.367, 6.611], [9.846, 0.73, 11.75], [8.786, 3.986, 9.203], [4.925, 8.612, 6.689], [10.291, 4.35, 9.634], [4.45, 1.598, 9.18], [5.206, 7.167, 7.372], [8.136, 9.431, 10.65], [5.641, 7.363, 8.937], [8.546, 9.056, 5.771], [3.301, 10.362, 12.393], [4.771, 2.083, 7.667], [7.656, 3.997, 6.076], [1.118, 5.137, 10.119], [1.164, 9.407, 5.933], [3.706, 4.853, 8.267], [9.131, 0.048, 6.174], [4.81, 4.966, 9.478], [3.899, 6.18, 7.331], [1.595, 4.664, 11.607], [9.299, 10.493, 7.803], [0.346, 7.177, 11.894], [6.633, 9.484, 12.747], [9.122, 5.064, 14.931], [9.624, 7.906, 7.89], [9.645, 9.788, 11.14], [10.424, 7.372, 14.903], [7.373, 2.68, 11.732], [5.477, 9.907, 10.306], [0.422, 7.996, 5.525], [2.993, 0.165, 10.84], [3.691, 7.0, 10.718], [5.141, 6.426, 10.16], [3.931, 3.467, 7.435], [6.352, 2.299, 7.535], [4.395, 0.877, 6.624], [0.125, 0.099, 5.467], [2.744, 9.601, 5.674], [5.908, 3.116, 12.335], [4.633, 2.456, 13.094], [9.46, 7.758, 6.255], [0.84, 7.85, 19.509], [7.792, 2.586, 6.881], [8.871, 6.288, 6.034], [8.817, 1.261, 18.636], [7.112, 1.186, 11.246], [5.592, 8.053, 14.846], [8.246, 1.367, 5.892], [6.784, 10.11, 11.251], [8.867, 2.793, 8.092], [3.275, 3.168, 12.695], [2.251, 5.004, 8.966], [7.91, 5.144, 8.416], [2.82, 5.024, 15.848], [3.472, 9.816, 8.447], [0.113, 9.515, 9.89], [4.305, 8.022, 16.43], [8.092, 8.274, 19.128], [1.766, 9.922, 24.438], [3.995, 6.102, 16.045], [0.81, 3.124, 17.431], [6.458, 5.006, 14.163], [5.689, 6.628, 20.155], [7.008, 6.423, 24.44], [3.398, 9.943, 20.808], [8.834, 4.343, 18.784], [2.08, 8.171, 22.621], [9.823, 9.926, 24.388], [9.82, 6.431, 24.395], [9.187, 6.57, 17.503], [0.703, 5.046, 19.292], [5.861, 1.174, 24.009], [4.61, 4.681, 22.428], [8.452, 6.427, 22.918], [5.595, 9.671, 19.561], [4.383, 8.216, 20.189], [4.61, 1.174, 22.423], [7.336, 4.676, 22.625], [6.134, 6.724, 13.31], [7.335, 1.175, 22.624], [10.666, 9.617, 16.732], [4.566, 6.434, 24.386], [6.199, 4.219, 19.399], [10.057, 0.571, 14.679], [5.864, 4.675, 24.012], [4.564, 1.03, 20.169], [7.334, 8.176, 22.627], [2.019, 3.024, 19.115], [2.084, 1.174, 22.621], [9.863, 1.175, 22.434], [9.822, 2.925, 24.389], [7.009, 9.926, 24.44], [2.081, 4.678, 22.615], [3.198, 9.923, 22.904], [4.567, 9.926, 24.378], [7.355, 2.889, 18.392], [9.962, 1.397, 20.358], [0.618, 1.173, 24.016], [9.862, 4.678, 22.436], [5.86, 8.175, 24.013], [3.218, 3.563, 16.405], [0.618, 4.674, 24.016], [0.943, 1.091, 19.009], [0.616, 8.172, 24.019], [7.241, 1.2, 14.596], [1.765, 6.42, 24.439], [8.932, 10.037, 20.708], [1.765, 2.927, 24.432], [6.076, 2.346, 16.948], [3.605, 2.897, 20.752], [3.999, 1.687, 16.424], [3.201, 6.425, 22.907], [8.45, 9.925, 22.917], [4.568, 2.926, 24.377], [4.602, 4.842, 20.329], [7.009, 2.925, 24.436], [3.178, 6.488, 20.736], [7.589, 10.022, 16.923], [8.453, 2.925, 22.915], [9.657, 8.075, 20.338], [3.2, 2.927, 22.902], [6.047, 7.519, 17.497], [8.658, 2.911, 20.825], [9.863, 8.172, 22.434], [0.73, 2.989, 20.659], [2.058, 6.435, 18.8], [7.438, 10.147, 18.839], [4.61, 8.174, 22.425], [2.599, 8.496, 15.509], [6.224, 6.452, 11.346], [8.859, 6.268, 20.736], [3.272, 4.702, 18.879], [6.744, 9.816, 14.935], [9.829, 4.483, 20.472], [7.246, 6.264, 18.483], [4.925, 2.568, 14.686], [9.937, 1.752, 13.218], [2.094, 0.96, 16.106], [4.503, 0.857, 12.855], [7.966, 7.377, 14.044], [6.428, 1.459, 19.58], [9.894, 6.122, 12.664], [7.2, 4.711, 16.951], [1.628, 5.71, 16.858], [4.168, 6.398, 13.216], [0.942, 9.246, 14.698], [8.88, 2.809, 16.466], [7.108, 3.352, 15.113], [7.914, 3.578, 10.511], [4.854, 10.24, 16.094], [9.986, 4.819, 16.928], [3.491, 7.894, 18.401], [10.589, 1.114, 16.892], [3.628, 1.651, 18.499]]}, "run_times": ["melt and quench of 2 cells with the learned potential PET-MAD, 64 runs (170 atoms): 2,707 to 6,638 s each on 4 vCPUs (AMD EPYC, Intel Xeon).", "r²SCAN relaxation, 128 runs (170 atoms): 291 to 1,567 s each on 16 vCPUs (AMD EPYC, Intel Xeon).", "HSE06 single point, 4 runs (170 atoms): 476 to 1,054 s each on 16 vCPUs (AMD EPYC, Intel Xeon)."]}